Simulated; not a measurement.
{"formula": "Ba5Ni", "space_group": "Cm", "property": "relaxed structure and formation energy", "method": {"name": "r²SCAN", "program": "dft", "known_error": "On alloys and other crystals with few anions or none in our tests, it missed measured formation enthalpies by 0.05 eV per atom and volumes by 1.5% on average. Its competing phases and elements may have used one too. Put on one zero, their energies agreed within 0.13 meV per atom in nine of ten, but about one magnetic run in fifty ended in another state."}, "notes": ["A learned potential took the relaxation's first steps, and DFT finished it. No distortion of lower symmetry was looked for, except any that an order of spins or orbitals brings, so the crystal may be unstable against one.", "The hull is built from a list of measured and predicted phases of these elements, in the same method. Most of those were relaxed by a learned potential and then loosely by DFT, which in a few left the potential's cell as it was.", "In our tests the cohesive energies of 22 transition metals missed by 0.4 eV per atom on average, and a compound carries its elements' errors in proportion.", "The states at the Fermi level are averaged over about 0.1 eV.", "A label such as Ba1 counts that element's sites, in the structure's order.", "The formation energy is relative to bcc Ba and ferromagnetic fcc Ni.", "Our list of phases has no other structure of this formula, so none was compared.", "r²SCAN can give a metal moments that are too large, or that the real one lacks, and can choose the wrong order."], "values": {"formation_energy_eV_per_atom": 0.081, "energy_above_hull_meV_per_atom": 86, "cohesive_energy_eV_per_atom": 2.39, "band_gap_eV": 0.0, "states_at_fermi_level_per_eV_per_atom": 0.36, "unenhanced_sommerfeld_coefficient_mJ_per_K2_per_mol_of_atoms": 0.84, "density_g_per_cm3": 3.89, "volume_Å3_per_atom": 53.04, "magnetic_order": "ferrimagnetic", "kind_of_order_is_decided_in_this_method": true, "net_moment_μB_per_formula_unit": 0.01, "dimensions_of_bonding": 3, "is_polar": true, "nearest_neighbours_Å": {"Ba–Ni": 3.03, "Ba–Ba": 3.92}, "neighbours": {"Ba1": "11 Ba at 4.19 to 4.74 Å", "Ba2": "2 Ni at 3.07 Å (86° apart) and 7 Ba at 3.95 to 4.39 Å", "Ba3": "2 Ni at 3.61 Å and 7 Ba at 3.92 to 4.74 Å", "Ba4": "2 Ni at 3.03 Å (87° apart) and 11 Ba at 3.92 to 4.60 Å", "Ba5": "1 Ni at 3.45 Å and 10 Ba at 4.19 to 4.72 Å", "Ni": "7 Ba (4 at 3.03 to 3.07 and 3 at 3.45 to 3.61 Å)"}, "energy_above_that_mixture_meV_per_atom": 86}, "structure": {"cell": {"a": 14.93, "b": 4.188, "c": 10.494, "beta": 104.07}, "sites": [["Ba", "2a", 0, 0, 0], ["Ba", "2a", 0.0984, 0, 0.4115], ["Ba", "2a", 0.2955, 0, 0.2195], ["Ba", "2a", 0.3948, 0, 0.6018], ["Ba", "2a", 0.7059, 0, 0.7853], ["Ni", "2a", 0.753, 0, 0.4794]], "relaxed_in": "r²SCAN", "before_relaxation": {"source": "a calculated one from the Alexandria database", "space_group": "Cm", "cell": {"a": 14.802, "b": 4.299, "c": 10.134, "beta": 102.28}, "sites": [["Ba", "2a", 0, 0, 0], ["Ba", "2a", 0.093, 0, 0.4234], ["Ba", "2a", 0.296, 0, 0.2208], ["Ba", "2a", 0.3915, 0, 0.6154], ["Ba", "2a", 0.7034, 0, 0.7927], ["Ni", "2a", 0.7503, 0, 0.4782]]}}, "run_times": {"relaxation_and_ground_state": ["The learned potential PET-OMat, first guess at the structure, which DFT may not use (6 atoms): 14 s on 4 vCPUs (Intel Xeon).", "r²SCAN single point, 7 runs (6 atoms): from 21 s (144 k-points, light settings) to 2.1 min (144 k-points, spin-polarised, light settings) on 4 vCPUs (AMD EPYC), summing to 9.7 min.", "r²SCAN single point, 3 runs (spin-polarised, light settings): from 44 s (6 atoms, 192 k-points) to 3.4 min (12 atoms, 96 k-points) on 16 vCPUs (AMD EPYC), summing to 6.2 min.", "r²SCAN relaxation, 4 runs (6 atoms): from 21 s (120 k-points, 6 steps) to 3.1 min (120 k-points, spin-polarised, 11 steps) on 16 vCPUs (AMD EPYC), summing to 5.5 min.", "r²SCAN single point with band energies (6 atoms, 324 k-points, bands at 229 k-points, spin-polarised): 1.9 min on 16 vCPUs (AMD EPYC).", "Together these used 4.3 vCPU-hours."]}}